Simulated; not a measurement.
{"formula": "Rh3Zn7", "space_group": "C2/m", "property": "orbital make-up of the electronic states", "method": {"name": "r²SCAN, with Löwdin's projections of the states", "program": "our DFT code", "known_error": "In our tests on 61 crystals, our DFT code and VASP agreed within 0.05 eV on a centre and 1 point on a share nine times in ten, but another choice of orbitals often changes a share by 10 to 60% of itself, and typically moves a centre by 0.1 eV, or by 0.3 for an early metal's d and 0.7 for a metal's p."}, "notes": ["Our DFT code projects the states on free atoms' orbitals, made orthogonal by Löwdin's method, and our own script averages over energy, so counts and shares are approximate.", "A shell's centre is the mean energy of the middle 80% of its filled states, over all its element's atoms, and its marks are the means around their 10% and 90% points. Its count includes its share of the bonds, so a formally empty shell has one too.", "In our tests against measurement (in arXiv:1505.05245 and arXiv:2007.11150), r²SCAN put the d states of Zn and Cd 1.6 to 3.2 eV too high.", "Energies are from the Fermi level, and states are counted down to −12 eV, or −17 for Zn 3d. A shell may have gaps between its marks, so its centre is a mean and needn't be a level. Weight in a distant band can pull a mark far out, and the centre too.", "Densities of states are of both spins, and are converged to about 5%, except beside narrow peaks and in dips. Those at the Fermi level are averaged over about 0.1 eV, so beside a steep edge they take in its tail."], "caution": "Some of these results are doubtful; see the notes after them.", "values": {"filled_shells": {"Rh 4d": {"electrons_per_atom": 8.8, "centre_eV": -2.46, "lower_mark_eV": -5.0, "upper_mark_eV": -1.0}, "Zn 3d": {"electrons_per_atom": 10.0, "centre_eV": -7.62, "lower_mark_eV": -8.2, "upper_mark_eV": -7.0}}, "states_at_the_fermi_level_per_eV_per_atom": 0.26, "mean_states_per_eV_per_atom_in_ranges_from_the_fermi_level": {"−1.5 to 0 eV": 0.53, "−0.3 to 0 eV": 0.27, "0 to 0.3 eV": 0.27, "0 to 1.5 eV": 0.31}, "shares_at_the_fermi_level_percent": {"Rh 4d": 43, "Zn 3d": 2, "the rest": 55}, "states_at_the_fermi_level_per_eV_per_atom_of_its_element": {"Rh 4d": 0.37, "Zn 3d": 0.007}}, "structure": {"cell": {"a": 13.651, "b": 3.844, "c": 5.253, "beta": 101.72}, "sites": [["Rh", "2a", 0, 0, 0], ["Rh", "4i", 0.1883, 0, 0.6118], ["Zn", "2c", 0, 0, 0.5], ["Zn", "4i", 0.2042, 0, 0.1212], ["Zn", "4i", 0.3912, 0, 0.6926], ["Zn", "4i", 0.4019, 0, 0.189]], "relaxed_in": "r²SCAN", "starting_structure": "a calculated one from the Alexandria database"}, "ground_state": {"method": "r²SCAN", "program": "our DFT code", "energy_above_hull_meV_per_atom": 14, "magnetic_order": "none"}, "notes_on_the_results": {"notes": ["Within 1.5 eV of the Fermi level the density of states, per eV and atom and averaged over about 0.1 eV, is highest (0.81) at −1.35 eV. Within 1.5 eV of the Fermi level it is lowest (0.26) at the upper end of that range.", "The rest of the states lies in shells that aren't named, such as most elements' outer s, or in no orbital, as between the atoms. At the Fermi level it is so large that the named shells are a poor description. Most metals' empty p shells aren't projected on, so their neighbours' counts and shares take in part of that weight."]}, "run_times": {"this_property": ["Our DFT code, r²SCAN single point with density of states (10 atoms, 700 k-points, 4,212-point k-mesh for the density of states): 65 s on 16 vCPUs (AMD EPYC)."]}}